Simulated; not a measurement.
{"formula": "Zr4CoNi", "space_group": "I422", "property": "relaxed structure and formation energy", "method": {"name": "r²SCAN", "program": "dft", "known_error": "On magnetic metals in our tests, it missed measured formation enthalpies by 0.08 eV per atom and volumes by 2% on average. Its competing phases and elements may have used any of our builds. Put on one zero, their energies agreed within 0.13 meV per atom in nine of ten, but about one magnetic run in fifty ended in another state."}, "notes": ["A learned potential took the relaxation's first steps, and DFT finished it. No distortion of lower symmetry was looked for, except any that an order of spins or orbitals brings, so the crystal may be unstable against one.", "The hull is built from a list of measured and predicted phases of these elements, in the same method. Most of those were relaxed by a learned potential and then loosely by DFT, which in a few left the potential's cell as it was.", "In our tests the cohesive energies of 22 transition metals missed by 0.4 eV per atom on average, and a compound carries its elements' errors in proportion.", "The states at the Fermi level are averaged over about 0.1 eV.", "The formation energy is relative to ω-Zr (lower in r²SCAN than its usual form), ferromagnetic fcc Co (lower in r²SCAN than its usual form) and ferromagnetic fcc Ni.", "Our list of phases has no other structure of this formula, so none was compared.", "The relaxed crystal is itself among the listed phases, one from the Materials Project.", "r²SCAN puts the magnetic metals Cr, Fe and Co too low in energy beside many of their compounds, so one that has been made can seem unstable, most of all where that element is among its competing phases. In our tests, the formation energies of CoSb, Co₂P, Zr₂Co, HfCo₂, FeGe, FeSi and Cr₃Si lay about 0.1 to 0.2 eV per atom above measured ones, but those of Pt's alloys with Cr or Fe (CrPt₃, FePt, FePt₃ and Fe₃Pt) lay about as far below.", "r²SCAN can give a metal moments that are too large, or that the real one lacks, and can choose the wrong order."], "values": {"formation_energy_eV_per_atom": -0.226, "energy_above_hull_meV_per_atom": 32, "cohesive_energy_eV_per_atom": 5.58, "band_gap_eV": 0.0, "states_at_fermi_level_per_eV_per_atom": 1.02, "unenhanced_sommerfeld_coefficient_mJ_per_K2_per_mol_of_atoms": 2.41, "density_g_per_cm3": 7.33, "volume_Å3_per_atom": 18.22, "magnetic_order": "antiferromagnetic", "kind_of_order_is_decided_in_this_method": true, "net_moment_μB_per_formula_unit": 0.0, "dimensions_of_bonding": 3, "is_polar": false, "nearest_neighbours_Å": {"Co–Ni": 2.68, "Zr–Ni": 2.73}, "neighbours": {"Zr": "2 Ni at 2.73 Å, 2 Co at 2.73 Å and 11 Zr at 3.03 to 3.43 Å", "Co": "2 Ni at 2.68 Å and 8 Zr at 2.73 Å", "Ni": "2 Co at 2.68 Å and 8 Zr at 2.73 Å"}, "lowest_mixture_of_other_formulas": [{"formula": "Zr2Ni", "space_group": "I4/mcm", "share_of_atoms": 0.5, "formation_energy_eV_per_atom": -0.305, "structure_is_from": "the Materials Project"}, {"formula": "ZrCo", "space_group": "Pm-3m", "share_of_atoms": 0.333, "formation_energy_eV_per_atom": -0.318, "structure_is_from": "the Materials Project"}, {"formula": "Zr", "share_of_atoms": 0.167}], "energy_above_that_mixture_meV_per_atom": 32}, "structure": {"cell": {"a": 6.385, "c": 5.365}, "sites": [["Zr", "8j", 0.1675, 0.6675, 0.25], ["Co", "2a", 0, 0, 0], ["Ni", "2b", 0, 0, 0.5]], "relaxed_in": "r²SCAN", "before_relaxation": {"source": "a calculated one from the Materials Project", "space_group": "I422", "cell": {"a": 6.377, "c": 5.374}, "sites": [["Zr", "8j", 0.1675, 0.6675, 0.25], ["Co", "2a", 0, 0, 0], ["Ni", "2b", 0, 0, 0.5]]}}, "run_times": {"relaxation_and_ground_state": ["The learned potential PET-OMat, first guess at the structure, which DFT may not use (6 atoms): 11 s on 4 vCPUs (Intel Xeon).", "r²SCAN single point, 17 runs: from 7 s (6 atoms, 360 k-points, light settings) to 2.1 min (12 atoms, 384 k-points, spin-polarised) on 4 vCPUs, summing to 10 min.", "r²SCAN relaxation (6 atoms, 7×7×7 k-mesh, 4 steps): 7 s on 16 vCPUs (AMD EPYC).", "r²SCAN relaxation (6 atoms, 768 k-points, spin-polarised, 5 steps): 52 s on 4 vCPUs (AMD EPYC).", "r²SCAN single point with band energies (12 atoms, 384 k-points, bands at 123 k-points, spin-polarised): 45 s on 16 vCPUs (AMD EPYC).", "Together these used 58 vCPU-minutes."]}}